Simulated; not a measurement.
{"material": "amorphous SiO₂/largely crystalline HfO₂ with an oxide layer of 75% Dy and 25% Zr", "family": "dipole layers between amorphous silica and largely crystalline hafnia", "design": {"dopant": "Dy", "codopant": "Zr", "share": 25}, "added_cations_1e14_per_cm2": {"Dy": 5.44, "Zr": 1.81}, "method": "Learned potentials made this structure. NEP89 quenched the two films, and PET-MAD relaxed them, and then, with every mass set to 25 u, melted the middle of the stack at 5000 K, held it at 3200 K for 4.5 ps, cooled it to 1400 K in 9 ps and then to 100 K, and relaxed it. r²SCAN in our DFT code at 500 eV (PAW, Γ point, dipole correction) then relaxed it for up to 12 steps, towards 0.12 eV/Å. Atoms tagged 0 stayed where the potentials put them, and those tagged 2 moved as one body. The undoped stacks' and crystalline oxides' values were calculated beforehand in our DFT code, with the same PAW files. A threshold shift is the vacuum step of a blank, which is the same stack with a layer of HfO₂, less this stack's. The learned potential is poor for open 4f shells, so it melted Y in place of Dy, and only the DFT relaxation tells the two apart. There Dy is trivalent, with its 4f electrons held in the core, so their levels are left out of the gap.", "check_against_measurements": "This method missed its check: for six elements, differences between mean shifts were 0.32 V off, where 0.25 was allowed and predicting no change gives 0.44. That supports a large change's direction, and not its size. The other quantities are unchecked. Measured with Dy alone, in other stacks: about −0.25 V from a 1 nm cap, of which an unknown share reached the interface (Van Elshocht et al., Journal of Vacuum Science and Technology B 27, 209, 2009). No measured shift was compared for Zr.", "limits": "There is no silicon channel, gate metal or fixed charge, and the layer was put at the interface by hand. The potentials have no explicit long-range electrostatics. PET-MAD's energies favour large dipoles more than r²SCAN's do, so it probably exaggerates differences between layers. The slab's free faces can set its gap. The melt's height is fixed by an assumed volume for each oxide, which the added thickness mostly repeats.", "note": "This is one small glass. Its step scatters from glass to glass by 0.6 to 1.2 V, depending on the layer, so only the mean of many is a prediction. A state's shares are as our DFT code divides it among the atoms, and another division would give other shares.", "caution": "Some of these results are doubtful; see the notes after them.", "zero_of_the_shifts": "The blank only adds HfO₂ to HfO₂, which should shift nothing, yet its vacuum step lies 0.26 ± 0.05 V from that of the stack with no layer, for an unknown cause. So the zero of these shifts is unsure by about that much, and those from the blank were mostly more negative than the measured ones.", "threshold_shift_of_all_cells_V": {"mean": -0.361, "standard_error": 0.074, "cells": 127, "mean_from_the_stack_with_no_layer": -0.1}, "r2SCAN": {"vacuum_step_hafnia_less_silica_eV": -0.408, "slab_gap_eV": 4.178, "highest_filled_state_shares": {"O": 0.95, "Si": 0.0, "Hf": 0.05, "Zr": 0.0, "Dy": 0.0}, "lowest_empty_state_shares": {"O": 0.33, "Si": 0.02, "Hf": 0.05, "Zr": 0.56, "Dy": 0.03}, "threshold_shift_V": -1.015, "largest_force_left_eV_per_angstrom": 0.129, "dopants": {"Dy": {"effective_coordination_number": 5.39, "oxygen_bond_angstrom": 2.263, "share_of_its_oxygens_on_Si": 0.5, "share_of_its_oxygens_on_Hf": 0.53}, "Zr": {"effective_coordination_number": 5.26, "oxygen_bond_angstrom": 2.065, "share_of_its_oxygens_on_Si": 0.67, "share_of_its_oxygens_on_Hf": 0.33}}, "Si_O_Si_bridges": 39, "oxygens_on_one_Si": 17, "O_O_bonds": 0}, "structure_from_the_learned_potentials": {"cell_angstrom": [10.5, 10.5, 29.0], "elements": "O O Si O O O O O O Si Si O Si Si Si O O O Si O O O Si O O O Si Si O O Si O O O Si O Si O O Si O O O O O Si O Si O Si Si O O Si Si Si O O O O O Si O O O O Si Si O O O O Hf Hf O Hf O O Hf O Hf O O Hf Hf O Hf O Hf O O O O O O Hf O O O O O Hf O Hf O O Hf Hf O O Hf O O O O O O O O O Hf O O O O Hf O O Hf Hf Hf O O Hf O Hf Hf O O O O O Hf O Zr O Dy O O Zr O Dy O O O Dy O Dy O O O O O Dy Dy", "tags": "100001000111110101000100000111101001000111011101100111001001000100101010111212121111222121222211111122111121212122212122121122121111222222221122111111111111111111111", "positions_angstrom": [[5.247, 4.576, 10.147], [2.27, 1.735, 8.387], [4.449, 5.534, 6.189], [8.019, 7.15, 5.197], [8.524, 3.012, 6.421], [1.181, 4.085, 10.145], [5.318, 6.712, 5.449], [0.569, 9.319, 8.637], [6.514, 10.289, 7.687], [2.64, 0.705, 9.643], [3.18, 6.839, 12.048], [5.857, 8.569, 9.745], [10.307, 0.622, 14.598], [2.827, 4.997, 14.388], [6.81, 8.898, 8.505], [9.351, 0.268, 10.695], [5.598, 1.404, 5.824], [8.345, 8.939, 9.117], [6.651, 0.181, 6.089], [6.735, 7.722, 7.395], [9.37, 0.597, 7.84], [9.256, 9.876, 14.926], [8.494, 4.187, 7.534], [1.124, 5.967, 8.312], [9.398, 8.479, 6.888], [2.342, 7.92, 7.166], [1.857, 1.486, 6.799], [10.015, 4.096, 10.071], [3.849, 1.206, 10.586], [4.89, 6.92, 11.605], [0.137, 10.478, 11.589], [7.057, 4.287, 8.234], [1.226, 4.97, 14.676], [2.818, 5.676, 6.095], [5.484, 4.293, 8.579], [1.306, 0.073, 14.837], [4.62, 2.615, 6.322], [8.17, 0.663, 5.652], [8.886, 5.684, 7.118], [5.806, 8.439, 11.362], [4.174, 1.11, 13.418], [4.777, 9.575, 11.855], [1.88, 10.378, 6.567], [2.743, 8.033, 12.954], [9.132, 3.459, 11.189], [1.248, 5.706, 9.887], [4.791, 5.529, 7.785], [10.341, 5.851, 14.877], [6.031, 1.558, 11.837], [1.972, 9.331, 7.801], [1.638, 6.504, 6.846], [7.338, 6.044, 11.114], [6.48, 7.929, 16.23], [5.931, 5.41, 11.371], [9.27, 1.555, 6.517], [6.573, 7.714, 5.775], [2.345, 6.6, 10.647], [0.367, 1.914, 6.24], [4.869, 4.063, 5.59], [10.227, 0.982, 12.956], [4.868, 2.918, 7.923], [9.285, 6.987, 6.235], [3.149, 9.836, 8.793], [5.752, 4.48, 12.659], [9.59, 3.572, 8.562], [6.321, 9.27, 5.302], [4.654, 0.686, 11.901], [9.541, 9.507, 8.144], [1.473, 0.442, 10.765], [3.066, 2.214, 6.002], [9.849, 1.851, 15.583], [0.346, 6.641, 5.844], [3.256, 1.646, 18.607], [8.356, 9.524, 19.594], [10.122, 5.805, 20.123], [3.131, 0.712, 22.266], [6.118, 0.208, 15.628], [8.381, 9.804, 21.787], [4.8, 4.846, 19.495], [6.63, 7.399, 23.8], [1.508, 4.706, 19.599], [10.227, 8.482, 19.517], [6.635, 5.619, 20.071], [6.584, 1.636, 18.556], [10.131, 5.96, 22.277], [3.127, 4.586, 23.751], [8.384, 3.295, 23.374], [2.59, 8.551, 18.847], [4.882, 8.547, 23.371], [5.802, 5.102, 17.576], [1.382, 7.076, 21.985], [4.88, 1.83, 21.98], [4.881, 7.078, 21.982], [3.129, 9.836, 23.734], [3.684, 3.622, 14.515], [8.468, 4.432, 19.666], [1.328, 6.232, 18.153], [7.292, 2.894, 19.872], [6.72, 0.344, 20.116], [9.999, 0.501, 20.021], [10.129, 7.398, 23.8], [3.131, 5.959, 22.277], [4.966, 2.935, 18.578], [7.609, 9.549, 16.136], [8.447, 5.706, 18.053], [3.254, 4.828, 17.998], [6.63, 5.962, 22.274], [3.03, 7.081, 17.401], [10.135, 2.145, 23.794], [8.093, 0.224, 17.886], [8.381, 8.55, 23.372], [4.834, 0.304, 18.122], [8.386, 4.554, 21.794], [1.385, 1.83, 21.975], [1.376, 9.802, 21.787], [10.118, 6.733, 13.536], [6.633, 9.842, 23.743], [3.439, 2.082, 16.611], [4.886, 9.803, 21.788], [10.136, 4.588, 23.751], [9.997, 6.969, 18.167], [3.131, 2.142, 23.8], [4.726, 7.182, 18.477], [10.292, 3.536, 19.014], [4.877, 4.552, 21.795], [4.88, 3.295, 23.375], [3.104, 0.315, 20.195], [6.632, 4.589, 23.745], [6.726, 6.921, 17.923], [4.386, 3.961, 16.553], [1.312, 9.813, 19.674], [2.607, 3.078, 19.783], [8.38, 7.079, 21.983], [10.133, 0.711, 22.267], [6.631, 2.148, 23.796], [1.381, 8.546, 23.372], [6.631, 0.713, 22.268], [3.134, 7.396, 23.803], [10.13, 9.84, 23.742], [8.382, 1.83, 21.98], [10.121, 5.841, 10.33], [3.153, 5.81, 20.258], [1.384, 3.294, 23.373], [1.381, 4.55, 21.792], [8.17, 3.195, 15.515], [1.46, 0.684, 18.151], [9.01, 7.387, 11.745], [2.901, 8.554, 16.014], [6.082, 3.359, 15.528], [5.528, 2.777, 13.648], [3.072, 5.454, 12.855], [4.748, 9.176, 19.639], [8.019, 2.73, 17.432], [7.592, 2.367, 13.782], [6.804, 8.268, 19.522], [9.987, 1.666, 18.028], [0.08, 7.005, 16.028], [1.155, 8.453, 14.358], [8.533, 8.312, 17.662], [7.184, 8.529, 12.124], [3.519, 5.795, 15.643], [0.16, 8.985, 12.193], [9.122, 4.873, 15.215], [8.236, 1.676, 11.813], [3.908, 0.091, 15.674]]}, "structure_after_r2SCAN": {"cell_angstrom": [10.5, 10.5, 29.0], "elements": "O O Si O O O O O O Si Si O Si Si Si O O O Si O O O Si O O O Si Si O O Si O O O Si O Si O O Si O O O O O Si O Si O Si Si O O Si Si Si O O O O O Si O O O O Si Si O O O O Hf Hf O Hf O O Hf O Hf O O Hf Hf O Hf O Hf O O O O O O Hf O O O O O Hf O Hf O O Hf Hf O O Hf O O O O O O O O O Hf O O O O Hf O O Hf Hf Hf O O Hf O Hf Hf O O O O O Hf O Zr O Dy O O Zr O Dy O O O Dy O Dy O O O O O Dy Dy", "tags": "100001000111110101000100000111101001000111011101100111001001000100101010111212121111222121222211111122111121212122212122121122121111222222221122111111111111111111111", "positions_angstrom": [[5.236, 4.532, 10.145], [2.27, 1.735, 8.387], [4.449, 5.534, 6.189], [8.019, 7.15, 5.197], [8.524, 3.012, 6.421], [1.19, 4.087, 10.15], [5.318, 6.712, 5.449], [0.569, 9.319, 8.637], [6.514, 10.289, 7.687], [2.666, 0.707, 9.62], [3.2, 6.785, 11.957], [5.852, 8.533, 9.718], [10.346, 0.538, 14.457], [2.808, 4.839, 14.131], [6.81, 8.898, 8.505], [9.42, 0.25, 10.566], [5.598, 1.404, 5.824], [8.345, 8.921, 9.109], [6.651, 0.181, 6.089], [6.735, 7.722, 7.395], [9.37, 0.597, 7.84], [9.346, 9.741, 14.73], [8.494, 4.187, 7.534], [1.124, 5.967, 8.312], [9.398, 8.479, 6.888], [2.342, 7.92, 7.166], [1.857, 1.486, 6.799], [10.024, 4.102, 10.067], [3.921, 1.202, 10.491], [4.914, 6.86, 11.567], [0.172, 10.447, 11.503], [7.057, 4.287, 8.234], [1.2, 4.785, 14.376], [2.818, 5.676, 6.095], [5.484, 4.293, 8.579], [1.347, -0.003, 14.628], [4.62, 2.615, 6.322], [8.17, 0.663, 5.652], [8.886, 5.684, 7.118], [5.803, 8.371, 11.332], [4.166, 1.036, 13.269], [4.737, 9.493, 11.771], [1.88, 10.378, 6.567], [2.762, 7.933, 12.91], [9.142, 3.456, 11.175], [1.253, 5.702, 9.876], [4.791, 5.529, 7.785], [10.335, 5.693, 14.612], [6.089, 1.422, 11.75], [1.972, 9.331, 7.801], [1.638, 6.504, 6.846], [7.335, 6.035, 11.006], [6.574, 7.742, 15.836], [5.965, 5.357, 11.354], [9.27, 1.555, 6.517], [6.573, 7.714, 5.775], [2.368, 6.632, 10.546], [0.367, 1.914, 6.24], [4.869, 4.063, 5.59], [10.229, 0.948, 12.838], [4.868, 2.918, 7.923], [9.285, 6.987, 6.235], [3.149, 9.836, 8.793], [5.858, 4.407, 12.632], [9.59, 3.572, 8.562], [6.321, 9.27, 5.302], [4.683, 0.602, 11.789], [9.541, 9.507, 8.144], [1.536, 0.445, 10.758], [3.066, 2.214, 6.002], [9.833, 1.73, 15.469], [0.346, 6.641, 5.844], [3.097, 1.332, 18.159], [8.308, 9.371, 19.252], [10.016, 5.649, 19.779], [3.083, 0.525, 21.928], [6.128, 0.039, 15.246], [8.332, 9.617, 21.45], [4.923, 4.502, 19.242], [6.581, 7.212, 23.463], [1.441, 4.516, 19.297], [10.145, 8.295, 19.27], [6.591, 5.591, 19.754], [6.454, 1.497, 18.276], [10.082, 5.772, 21.94], [3.078, 4.398, 23.413], [8.336, 3.108, 23.036], [2.512, 8.229, 18.67], [4.834, 8.36, 23.034], [5.787, 4.896, 17.332], [1.334, 6.889, 21.647], [4.831, 1.643, 21.643], [4.833, 6.891, 21.645], [3.08, 9.649, 23.396], [3.702, 3.49, 14.252], [8.315, 4.213, 19.291], [1.229, 5.95, 17.821], [6.698, 3.012, 19.597], [6.701, 0.267, 19.792], [9.96, 0.316, 19.71], [10.081, 7.211, 23.462], [3.083, 5.772, 21.94], [4.735, 2.667, 18.187], [7.613, 9.413, 15.826], [8.386, 5.53, 17.715], [3.271, 4.678, 17.746], [6.582, 5.775, 21.937], [2.952, 6.869, 17.131], [10.086, 1.958, 23.456], [8.02, 0.126, 17.555], [8.333, 8.362, 23.034], [4.805, 0.075, 17.736], [8.338, 4.367, 21.457], [1.337, 1.642, 21.638], [1.328, 9.614, 21.449], [10.104, 6.602, 13.293], [6.585, 9.654, 23.406], [3.346, 1.838, 16.202], [4.838, 9.615, 21.45], [10.087, 4.401, 23.414], [9.934, 6.774, 17.93], [3.083, 1.955, 23.463], [4.71, 7.172, 17.96], [10.114, 3.332, 18.908], [4.828, 4.365, 21.457], [4.832, 3.108, 23.038], [3.048, 0.119, 19.836], [6.583, 4.401, 23.408], [6.67, 6.784, 17.587], [4.298, 3.763, 16.32], [1.254, 9.547, 19.374], [2.146, 2.705, 19.127], [8.331, 6.891, 21.645], [10.084, 0.523, 21.93], [6.582, 1.961, 23.459], [1.333, 8.358, 23.034], [6.582, 0.526, 21.931], [3.085, 7.209, 23.466], [10.082, 9.652, 23.405], [8.334, 1.642, 21.643], [10.119, 5.834, 10.279], [3.167, 5.487, 19.941], [1.335, 3.107, 23.036], [1.333, 4.363, 21.454], [8.171, 3.084, 15.446], [1.368, 0.268, 17.738], [9.001, 7.402, 11.615], [2.792, 8.385, 15.795], [6.071, 3.063, 15.463], [5.574, 2.638, 13.539], [3.091, 5.33, 12.619], [4.667, 8.986, 19.297], [8.027, 2.685, 17.448], [7.659, 2.309, 13.687], [6.738, 8.175, 19.162], [10.027, 1.503, 17.851], [0.066, 6.841, 15.761], [1.087, 8.353, 14.243], [8.524, 8.181, 17.384], [7.169, 8.496, 12.107], [3.458, 5.636, 15.39], [0.177, 8.943, 12.066], [9.114, 4.714, 14.967], [8.276, 1.634, 11.712], [3.896, -0.129, 15.347]]}, "notes_on_the_results": {"known_limit": "Where our DFT code holds a lanthanide's 4f shell in the core, it uses pslibrary's PAW files with an added f projector. That projector was set by agreement with VASP, so a repeat in VASP isn't wholly independent. "}, "run_times": ["melt and quench of 2 cells with the learned potential PET-MAD, 64 runs (165 atoms): 3,005 to 5,240 s each on 4 vCPUs (AMD EPYC).", "r²SCAN relaxation in our DFT code, 128 runs (165 atoms): 149 to 958 s each on 16 vCPUs (AMD EPYC, Intel Xeon).", "HSE06 single point in our DFT code, 4 runs (165 atoms): 611 to 1,019 s each on 16 vCPUs (AMD EPYC, Intel Xeon)."]}